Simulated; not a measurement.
{"formula": "KLiBaBr4", "space_group": "P2_1/m", "property": "refractive index and optical absorption", "method": {"name": "r²SCAN+rVV10 by independent particles, moved to HSE06's gap, without excitons, local fields, phonons or spin–orbit coupling", "program": "dft", "known_error": "In our tests on 54 crystals with direct gaps over 1.2 eV, it missed the refractive index measured below the gap by 3% on average, while Abbe numbers were about a quarter too high, and absorption near the edge was often only half the measured."}, "notes": ["The onsets rest on HSE06's gap, which is too narrow in such halides, and leave out excitons, which lower a real edge and so take back part of that error. In our tests on five, that gap lay from 1.5 eV under the measured edge of absorption to 0.3 above it.", "The remaining notes are on the crystal's structure and ground state.", "The gap of a halide in r²SCAN+rVV10 is typically 25 to 35% too narrow, by our tests."], "caution": "Some of these results are doubtful; see the notes after them.", "structure": {"cell": {"a": 7.007, "b": 7.226, "c": 9.193, "beta": 109.67}, "sites": [["K", "2e", 0.1997, 0.25, 0.0455], ["Li", "2e", 0.7607, 0.25, 0.1928], ["Ba", "2e", 0.2657, 0.25, 0.5717], ["Br", "2e", 0.573, 0.25, 0.3783], ["Br", "2e", 0.591, 0.25, 0.9127], ["Br", "4f", -0.009, 0.4965, 0.7266]], "relaxed_in": "r²SCAN+rVV10", "starting_structure": "a calculated one from the Alexandria database"}, "values": {"refractive_index_at_long_wavelengths": 1.76, "electronic_permittivity": 3.09, "refractive_index_at_589_nm": 1.79, "refractive_index_at_589_nm_by_polarisation": {"along b": 1.78, "nearly perpendicular to the bc plane": 1.78, "at 6° from c": 1.81}, "birefringence_at_long_wavelengths": 0.028, "birefringence_at_589_nm": 0.029, "abbe_number": 35, "onset_of_direct_absorption_at_1_per_μm_eV": 5.7, "onset_above_band_gap_eV": 0.37, "onset_of_direct_absorption_at_10_per_μm_eV": 6.39, "direct_absorption_at_589_nm_per_μm": 0, "efficiency_of_an_ideal_solar_cell_0.5_μm_thick_by_direct_absorption_percent": 0.0}, "ground_state": {"method": "r²SCAN+rVV10", "program": "dft", "energy_above_hull_meV_per_atom": 38, "magnetic_order": "none"}, "notes_on_the_results": {"notes": ["Every transition is moved up by 0.57 eV, which makes the least direct gap 5.33 eV, as in HSE06. That is also its band gap.", "The transition across r²SCAN+rVV10's least direct gap, at Γ, is allowed: its Kane energy 2|p|²/m is 1.18 eV, as a mean over polarisations.", "Direct absorption that is under 1 per μm, but can still matter in a thick piece, begins at the least direct gap of 5.33 eV.", "Some polarisation reaches 1 per μm at 5.37 eV, and at 5.93 eV all of them do, a spread of 0.56 eV. The first polarisation lies along b and the last at 6° from c, 90° apart.", "Up to 12 eV, the mean ε₂, smoothed by 0.1 eV, has peaks of 4.8 at 8.0 eV and 4.0 at 10.1 eV.", "Spin–orbit coupling, which is left out, narrows the band gap by 0.08 eV, and may move the onsets by as much."]}, "run_times": {"this_property": ["HSE06 single point with band energies (14 atoms, 18 k-points, bands at 6 k-points): 18 s on 16 vCPUs (Intel Xeon).", "r²SCAN+rVV10 single point with independent-particle optics (14 atoms, 48 k-points, 24-point k-mesh for the optics, 137 bands, k·p interpolation between the k-points): 2.0 min on 4 vCPUs (Intel Xeon).", "r²SCAN+rVV10 single point with independent-particle optics (14 atoms, 48 k-points, 1 k-point for the optics, 52 empty bands): 53 s on 4 vCPUs (Intel Xeon).", "Together these used 16 vCPU-minutes."]}}